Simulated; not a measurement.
{"formula": "SrMg3Si3", "space_group": "Cmcm", "property": "phonon-limited electrical resistivity", "method": {"name": "An attempt at harmonic phonons and their coupling to the electrons by linear response in r²SCAN, without spin–orbit coupling, and then at the Boltzmann equation, whose result our own script scales to the converged plasma energy", "program": "dft"}, "notes": ["The DFT code relaxed the crystal again in r²SCAN, where its volume is the same. Linear response gave its harmonic phonons and their coupling to the electrons, on a mesh that stands for a supercell 13 Å wide. The electrons' smearing of 0.4 eV, with which the phonons were calculated, can hide a weak charge-density wave. For the sums over the Fermi surface, the phonons and their coupling were interpolated onto a much denser mesh."], "caution": "Some of these results are doubtful; see the notes after them.", "values": {"resistivity_300K_microohm_cm": null}, "structure": {"cell": {"a": 4.543, "b": 30.3, "c": 4.476}, "sites": [["Sr", "4c", 0, 0.0561, 0.25], ["Mg", "4c", 0, 0.6458, 0.25], ["Mg", "4c", 0, 0.7496, 0.25], ["Mg", "4c", 0, 0.8538, 0.25], ["Si", "4c", 0, 0.1979, 0.25], ["Si", "4c", 0, 0.4048, 0.25], ["Si", "4c", 0, 0.483, 0.25]], "relaxed_in": "r²SCAN", "starting_structure": "a calculated one, made by putting other elements into a structure from the Materials Project or the Crystallography Open Database and relaxing it with the learned potential PET-OMat"}, "ground_state": {"method": "r²SCAN", "program": "dft", "energy_above_hull_meV_per_atom": 4, "magnetic_order": "none"}, "notes_on_the_results": {"notes": ["No value is given. Its Fermi surface has features that are too fine for the mesh. There were 2 runs, in which the phonons' mesh, the k-points and the Fermi surface's mesh stood for supercells of the following widths. At 13, 27 and 81 Å, the Fermi surface wasn't well resolved, and λ was 0.28. At 13, 27 and 107 Å, the same happened. No larger mesh was tried, by our limits on a calculation's memory and time.", "The run's numbers follow all the same. They may be far off.", "By the Boltzmann equation, phonons give a perfect crystal 57.8 μΩ cm at 300 K, as the inverse of its mean conductivity. It is 47.5 along a, 519 along b and 34.6 along c.", "Carriers, in r²SCAN: a plasma energy of 2.44 eV, 0.14 states per eV per atom at the Fermi level, and a root mean square speed of 0.59 × 10⁶ m/s. The plasma energy is a root mean square over directions. It is 2.66 along a, 0.795 along b and 3.18 along c.", "Scattering: λ = 0.28, and λ_tr = 0.35 with each collision counted by how much it turns the current. Half of λ_tr comes from phonons under 18.5 meV. The lifetime, by Drude's formula, is 14.2 fs.", "In μΩ cm, the resistivity is 1207 λ_tr over the square of the plasma energy in eV, times 0.94 for how fully 300 K excites the phonons, and times 0.87 for the rest: the current favours the states that scatter least, and the bands change within kT of the Fermi level. With only the temperature and the phonons' excitation changed, as in Ziman's formula, it rises by 0.373% per K at 300 K, and falls to 7.99 μΩ cm at 77 K, where that formula errs high. Half of the resistivity at 77 K comes from phonons under 16.0 meV.", "The mean free path, weighted by the current, is 10.0 nm. A square wire 8 nm wide along c, the best of three directions at right angles, would have 48.7 μΩ cm, if its walls scatter every electron diffusely. Wires in other directions may differ: in our two tests on cubic metals, they gave up to 7% more in NiAl, and about twice as much in ReO₃.", "By Drude's formula, the resistivity is scaled from the plasma energy on the Fermi surface's mesh to the converged one. The mean free path isn't scaled, and its change with the mesh isn't given. With an eighth of the points on the mesh for the Fermi surface, the resistivity comes out 3% lower, and changes by up to 4% along single directions, and the wire's differs by 1%. The density of states on the mesh for the Fermi surface is 18% above the converged one, so λ is probably about as much too high. The figure that is given for the states at the Fermi level is the converged one, and not the mesh's. These numbers are from the run at 13, 27 and 107 Å. The phonons were calculated directly at none of the wavevectors that would double the primitive cell, so an instability there could be missed."], "on_the_method": {"known_error": "In our tests it gave 0.35 to 1.6 times the measured resistivities of 37 compounds, and typically 0.85 times. Those runs had passed the checks that this one failed."}}, "run_times": {"this_property": ["r²SCAN single point (14 atoms, 30 k-points): 11 s on 4 vCPUs (Intel Xeon).", "r²SCAN single point (14 atoms, 288 k-points): 4 s on 16 vCPUs (AMD EPYC).", "r²SCAN relaxation (14 atoms, 140 k-points, 4 steps): 9 s on 16 vCPUs (Intel Xeon).", "r²SCAN DFPT electron–phonon coupling with its ground state, Boltzmann resistivity and Eliashberg equations, 2 runs (14 atoms, 72 k-points, 9-point q-mesh): 75 min (4,608-point fine k- and q-mesh) and 82 min (1,944-point fine k- and q-mesh) on 60 vCPUs (Intel Xeon).", "Together these used 157 vCPU-hours."]}}